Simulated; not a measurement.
{"formula": "Ti2Au2In", "space_group": "P4/mbm", "property": "Bader charges", "method": {"name": "r²SCAN, with Bader's analysis of the density", "program": "our DFT code", "known_error": "In our tests on over 100 crystals, our DFT code's and VASP's mean charges of an element differed by 0.01 e in the median, and by about 0.3 e at most, in perchlorates, where our DFT code's match a calculation with all the electrons."}, "notes": ["A Bader charge is not an oxidation state: in a salt it's usually smaller, and in an alloy it also counts how the atoms share the space.", "Our own script averages the atoms' charges, and gives any maximum of the density on a bond between two like atoms of a non-metal or metalloid to those atoms.", "Electrons between the atoms, as in an electride, count as an atom's unless the density has a maximum there.", "The values leave out spin–orbit coupling.", "The remaining notes are on the crystal's structure and ground state.", "r²SCAN can give a metal moments that are too large, or that the real one lacks, and can choose the wrong order."], "values": {"mean_charges_e": {"Ti": 1.45, "Au": -1.46, "In": 0.02}, "mean_basin_volumes_Å3": {"Ti": 11.0, "Au": 23.8, "In": 22.1}}, "structure": {"cell": {"a": 7.55, "c": 3.22}, "sites": [["Ti", "4g", 0.1664, 0.6664, 0], ["Au", "4h", 0.3697, 0.8697, 0.5], ["In", "2b", 0, 0, 0.5]], "relaxed_in": "r²SCAN", "starting_structure": "a calculated one from the Alexandria database"}, "ground_state": {"method": "r²SCAN", "program": "our DFT code", "energy_above_hull_meV_per_atom": 41, "magnetic_order": "antiferromagnetic"}, "run_times": {"this_property": ["Our DFT code, r²SCAN single point with Bader charges (10 atoms, 500 k-points, spin-polarised): 46 s on 16 vCPUs (AMD EPYC)."]}}